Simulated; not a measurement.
{"formula": "Mg3Al2N4", "space_group": "C2/c", "property": "refractive index and optical absorption", "method": {"name": "r²SCAN by independent particles, moved to HSE06's gap, without excitons, local fields, phonons or spin–orbit coupling", "program": "dft", "known_error": "In our tests on 54 crystals with direct gaps over 1.2 eV, it missed the refractive index measured below the gap by 3% on average, while Abbe numbers were about a quarter too high, and absorption near the edge was often only half the measured."}, "notes": ["The remaining notes are on the crystal's structure and ground state.", "The gap in r²SCAN is typically 20 to 30% too narrow, by our tests."], "values": {"refractive_index_at_long_wavelengths": 2.06, "electronic_permittivity": 4.23, "refractive_index_at_589_nm": 2.11, "refractive_index_at_589_nm_by_polarisation": {"along b": 2.07, "at 3° from c": 2.12, "nearly perpendicular to the bc plane": 2.13}, "birefringence_at_long_wavelengths": 0.044, "birefringence_at_589_nm": 0.052, "abbe_number": 30, "onset_of_direct_absorption_at_1_per_μm_eV": 4.16, "onset_above_band_gap_eV": 0.07, "onset_of_direct_absorption_at_10_per_μm_eV": 5.08, "direct_absorption_at_589_nm_per_μm": 0, "efficiency_of_an_ideal_solar_cell_0.5_μm_thick_by_direct_absorption_percent": 0.0}, "structure": {"cell": {"a": 9.879, "b": 7.23, "c": 5.436, "beta": 90.19}, "sites": [["Mg", "4e", 0, 0.0986, 0.25], ["Mg", "8f", 0.1121, 0.3748, 0.0308], ["Al", "8f", 0.19, 0.1241, 0.6067], ["N", "8f", 0.1195, 0.3364, 0.4348], ["N", "8f", 0.1419, 0.0909, 0.9338]], "relaxed_in": "r²SCAN", "starting_structure": "a calculated one from the Alexandria database"}, "ground_state": {"method": "r²SCAN", "program": "dft", "energy_above_hull_meV_per_atom": 97, "magnetic_order": "none"}, "notes_on_the_results": {"notes": ["Every transition is moved up by 0.63 eV, which makes the least direct gap 4.10 eV, as in HSE06. That is also its band gap.", "The transition across r²SCAN's least direct gap, at Γ, is allowed: its Kane energy 2|p|²/m is 3.34 eV, as a mean over polarisations.", "Some polarisation reaches 1 per μm at 4.10 eV, and at 4.58 eV all of them do, a spread of 0.48 eV. The first polarisation lies at 17° from a and the last along b, 90° apart.", "Up to 11 eV, the mean ε₂, smoothed, has peaks of 5.7 at 7.5 eV and 6.2 at 8.7 eV.", "The onsets share the error of HSE06's gap. In our tests on crystals other than halides to which it gave 4 to 6 eV, HSE06 missed 14 measured band gaps by 0.4 eV on average, nearly always too narrow, and 28 edges of absorption by as much, either way."]}, "run_times": {"this_property": ["HSE06 single point with band energies (18 atoms, 36 k-points, bands at 3 k-points): 16 s on 16 vCPUs (AMD EPYC).", "r²SCAN single point with independent-particle optics, 2 runs (18 atoms, 90 k-points): 14 s (1 k-point for the optics, 27 empty bands) and 4.1 min (47 empty bands) on 4 vCPUs (AMD EPYC).", "Together these used 22 vCPU-minutes."]}}